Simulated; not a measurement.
{"formula": "Sr3Te4O11", "space_group": "P-1", "property": "refractive index and optical absorption", "method": {"name": "r²SCAN by independent particles, moved to HSE06's gap, without excitons, local fields, phonons or spin–orbit coupling", "program": "dft", "known_error": "In our tests on 54 crystals with direct gaps over 1.2 eV, it missed the refractive index measured below the gap by 3% on average, while Abbe numbers were about a quarter too high, and absorption near the edge was often only half the measured."}, "notes": ["Local fields, which are strong in a molecule or a molecular ion, would lower the index most along its bonds, and can halve the birefringence. If p, d or f levels of Te form a band edge, spin–orbit coupling mixes them, which can brighten a weak or forbidden transition, though not one that parity forbids, and can shrink the spread between polarisations.", "Coordinates of k are in the reciprocal axes of the conventional cell.", "The remaining notes are on the crystal's structure and ground state.", "A measured crystal that otherwise matches it is reported with a distortion to a lower symmetry, which the calculated one lacks.", "The gap in r²SCAN is typically 20 to 30% too narrow, by our tests."], "values": {"refractive_index_at_long_wavelengths": 1.95, "electronic_permittivity": 3.79, "refractive_index_at_589_nm": 2.0, "refractive_index_at_589_nm_by_polarisation": {"at 44° from c": 1.93, "at 38° from b": 2.0, "at 49° from a": 2.06}, "birefringence_at_long_wavelengths": 0.113, "birefringence_at_589_nm": 0.133, "abbe_number": 26, "onset_of_direct_absorption_at_1_per_μm_eV": 4.44, "onset_above_band_gap_eV": 0.06, "onset_of_direct_absorption_at_10_per_μm_eV": 4.85, "direct_absorption_at_589_nm_per_μm": 0, "efficiency_of_an_ideal_solar_cell_0.5_μm_thick_by_direct_absorption_percent": 0.0}, "structure": {"cell": {"a": 7.538, "b": 9.309, "c": 9.587, "alpha": 97.95, "beta": 109.67, "gamma": 101.83}, "sites": [["Sr", "2i", 0.1367, 0.4201, 0.1778], ["Sr", "2i", 0.2956, 0.5413, 0.6155], ["Sr", "2i", 0.3093, 0.0316, 0.1189], ["Te", "2i", 0.0139, 0.7521, 0.2736], ["Te", "2i", 0.0769, 0.8592, 0.7005], ["Te", "2i", 0.4596, 0.196, 0.547], ["Te", "2i", 0.4966, 0.6899, 0.0393], ["O", "2i", 0.0084, 0.9363, 0.8595], ["O", "2i", 0.0261, 0.649, 0.0989], ["O", "2i", 0.0474, 0.605, 0.3857], ["O", "2i", 0.1679, 0.2853, 0.4055], ["O", "2i", 0.1989, 0.7254, 0.7984], ["O", "2i", 0.2976, 0.3592, 0.8088], ["O", "2i", 0.3085, 0.8617, 0.3331], ["O", "2i", 0.3968, 0.3185, 0.1101], ["O", "2i", 0.4296, 0.1014, 0.8945], ["O", "2i", 0.4396, 0.597, 0.3732], ["O", "2i", 0.4795, 0.8091, 0.6243]], "relaxed_in": "r²SCAN", "starting_structure": "a measured one from the Crystallography Open Database"}, "ground_state": {"method": "r²SCAN", "program": "dft", "energy_above_hull_meV_per_atom": 0, "magnetic_order": "none"}, "notes_on_the_results": {"notes": ["Every transition is moved up by 0.76 eV, which makes the least direct gap 4.42 eV, as in HSE06. The band gap in HSE06 is 4.38 eV, and without phonons nothing is absorbed between the two.", "The transition across r²SCAN's least direct gap, at a point near k = (0.05, −0.36, 0.34), is weak: its Kane energy 2|p|²/m is 0.11 eV, as a mean over polarisations. The first transition at that point whose mean Kane energy is 1 eV or more lies 0.80 eV higher.", "Some polarisation reaches 1 per μm at 4.42 eV, and at 4.56 eV all of them do, a spread of 0.14 eV. The first polarisation lies at 32° from c and the last at 24° from b, 84° apart.", "Up to 11 eV, the mean ε₂, smoothed, has peaks of 3.9 at 5.9 eV and 3.9 at 8.8 eV.", "The onsets share the error of HSE06's gap. In our tests on crystals other than halides to which it gave 4 to 6 eV, HSE06 missed 14 measured band gaps by 0.4 eV on average, nearly always too narrow, and 28 edges of absorption by as much, either way.", "The remaining notes are on the crystal's structure and ground state.", "The crystal's relaxation began in space group P1 with 36 atoms in the primitive cell, and ended within 0.03 Å of the higher symmetry of space group P-1."]}, "run_times": {"this_property": ["HSE06 single point with band energies (36 atoms, 12 k-points, bands at 9 k-points): 86 s on 32 vCPUs (AMD EPYC).", "r²SCAN single point with independent-particle optics, 2 runs (36 atoms, 36 k-points): 66 s (1 k-point for the optics, 97 empty bands) and 21 min (152 empty bands) on 16 vCPUs (AMD EPYC).", "Together these used 6.7 vCPU-hours."]}}